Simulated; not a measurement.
{"formula": "Li2HfO3", "space_group": "C2/c", "property": "point defect", "of": {"defect": "Li on Hf's site"}, "method": {"name": "DD-RSH-CAM supercell at one k-point, with the atoms held where r²SCAN left them after a search in PBEsol, and corrected for its size", "program": "VASP 6.6.1, with our DFT code for the band gap and the permittivities, and pydefect 0.10.1 for the correction"}, "notes": ["Charges from +3 to −3 were calculated, in a supercell of 96 atoms whose images lie 10.7 Å apart. There, at one mean-value k-point, away from Γ, VASP relaxed 29 defect structures with PBEsol, and then, with r²SCAN, the best at each charge that the defect held. A relaxation stops, often at its first step in the second functional, once it is predicted to gain under 4 meV more in the first or 8 meV in the second, and that gain is counted. One that runs out of steps may have up to 50 meV left. The size correction (after Kumagai and Oba) uses a static permittivity of 19 to 47 by axis.", "This Li has no valence electron left to give once the defect's charge is −3, so at +1 the further holes are on the host's atoms. Only the nearest neighbours are listed, so longer bonds may be left out.", "The remaining notes are on the crystal's structure and ground state.", "The gap in r²SCAN is typically 20 to 30% too narrow, by our tests."], "caution": "Some of these results are doubtful; see the notes after them.", "values": {"host_band_gap_eV": 7.67, "stable_charges": null, "transition_levels": [{"charges": "+2/+1", "above_valence_band_eV": null, "below_conduction_band_eV": null}, {"charges": "+1/0", "above_valence_band_eV": null, "below_conduction_band_eV": null}, {"charges": "0/-2", "above_valence_band_eV": null, "below_conduction_band_eV": null}, {"charges": "-2/-3", "above_valence_band_eV": 2.75, "below_conduction_band_eV": 4.92}]}, "structure": {"cell": {"a": 5.363, "b": 8.967, "c": 5.359, "beta": 112.29}, "sites": [["Li", "4e", 0, 0.2407, 0.25], ["Li", "4e", 0, 0.9249, 0.25], ["Hf", "4e", 0, 0.5913, 0.25], ["O", "4c", 0.25, 0.25, 0], ["O", "8f", 0.2298, 0.4243, 0.5135]], "relaxed_in": "r²SCAN", "starting_structure": "a calculated one from the Materials Cloud three-dimensional crystals database, as copied in the data set Massive Atomic Diversity"}, "ground_state": {"method": "r²SCAN", "program": "our DFT code", "energy_above_hull_meV_per_atom": 0, "magnetic_order": "none"}, "notes_on_the_results": {"notes": ["VASP then ran DD-RSH-CAM on six of the defect's structures and on the perfect cell, with the atoms held. Those are the states that were stable in r²SCAN or might become so, and the hybrid hasn't tested any other charge. The valence-band top is the perfect cell's highest level, moved by r²SCAN's step from its k-point to the true top, and the gap of 7.7 eV is DD-RSH-CAM's by our DFT code. These values leave out spin–orbit coupling, which narrows the ground state's gap by 0.02 eV. DD-RSH-CAM's share of exact exchange falls from 100% at short range to 27% at long range, which is the inverse of the crystal's electronic permittivity, and is half way between at 0.3 Å. Where a band edge is made of d levels whose shell isn't full, DD-RSH-CAM's gap can be far too wide: by 1 to 3 eV in the monoxides from MnO to NiO (Liu et al., 2020, J. Phys.: Condens. Matter 32, 015502). In our tests it is 0.7 eV too wide in TiO₂, whose shell is empty, and in LiCoO₂, whose cobalt has no moment, it is 6.5 eV where HSE06 gives 4.2.", "As the Fermi level rises through the gap, the defect's charge seems to go from +2 to +1, then 0, then −2, then −3. (+2/+1) isn't settled, and came out 1.67 eV above the valence-band top and 6.01 eV below the conduction-band bottom. (+1/0) isn't settled, and came out 2.10 eV above the valence-band top and 5.58 eV below the conduction-band bottom. (0/−2) isn't settled: at a charge of −1, a further hole may well be held like the one before it, but this method can't show by how much. Whatever that state's energy, the charges 0 and −2 cross 2.40 eV above the valence-band top and 5.27 eV below the conduction-band bottom. The charge of 0 may not be stable at all, since the state at a charge of −1 may lie lower. (−2/−3) lies 2.75 eV above the valence-band top and 4.92 eV below the conduction-band bottom.", "Counting from the valence-band top, the study from r²SCAN's energies, in HSE06's gap of 6.0 eV, has (+2/+1) at 0.71 eV; (+1/−2) unsettled at 0.99 eV; (−2/−3) at 2.02 eV. That puts (+2/+1) 5.31 eV and (−2/−3) 4.00 eV below HSE06's conduction-band bottom. That study's energy at a charge of −2 isn't plain r²SCAN's, whose self-interaction tends to spread a carrier. The trapped hole's energy is taken from its orbital, as calculated in the same structure without that carrier. Not all of that study's levels are settled.", "At a charge of −3, it has 6 O at 2.08 to 2.26 Å, where Hf had 6 O at 2.06 to 2.11 Å. At a charge of −2, with one unpaired electron and 79% of the atoms' spin on one O, it has 6 O at 2.04 to 2.29 Å, where Hf had 6 O at 2.06 to 2.11 Å. At a charge of 0, with one unpaired electron and 90% of the atoms' spin on two O, it has 4 O at 1.89 to 2.00 Å, where Hf had 6 O at 2.06 to 2.11 Å (of which 2 O are now 2.45 to 2.60 Å away), and lies 0.5 Å off the site, and one O atom has moved 1.7 Å off its site, and two O have formed a bond of 1.36 Å. At a charge of +1, it has 4 O at 1.84 to 1.92 Å, where Hf had 6 O at 2.06 to 2.11 Å (of which 2 O are now 2.33 to 2.44 Å away), and lies 0.7 Å off the site, and one O atom has moved 1.8 Å off its site, and two O have formed a bond of 1.48 Å. At a charge of +2, with one unpaired electron and 74% of the atoms' spin on one O, it has 5 O at 1.83 to 2.15 Å, where Hf had 6 O at 2.06 to 2.11 Å (of which 1 O is now 2.47 Å away), and lies 0.7 Å off the site, and one O atom has moved 1.8 Å off its site, and two O have formed a bond of 1.43 Å.", "At a charge of +2, DD-RSH-CAM leaves a force of 2.5 eV/Å, net of any in the perfect cell, on an atom, so that state might gain up to some tenths of an eV by relaxing. With self-interaction taken out, the study in r²SCAN traps a hole 2.02 eV from the valence-band top, at a charge of −2. Methods can differ by half an eV or more on such a carrier, even on one structure."], "on_the_method": {"known_error": "This sort of defect wasn't checked systematically, but donors' levels deeper than 0.1 eV were 0.4 eV from measured ones on average, and anion vacancies' 0.2 eV."}}, "run_times": {"this_property": ["Our DFT code, r²SCAN DFPT permittivity and Born charges with their ground state (12 atoms, 84 k-points, further k-points of its own for the field's response): 10 s on 16 vCPUs (AMD EPYC).", "Our DFT code, RPA@r²SCAN dielectric matrix at one q-point with its ground state (12 atoms, 5 k-points, 1,070 empty bands, 150 eV screening cutoff): 19 s on 16 vCPUs (Intel Xeon).", "Our DFT code, DD-RSH-CAM single point (12 atoms, 60 k-points): 40 s on 16 vCPUs (Intel Xeon).", "Our DFT code, DD-RSH-CAM's screened stand-in single point with band energies (12 atoms, 60 k-points, bands at 3 k-points): 65 s on 16 vCPUs (Intel Xeon).", "Our DFT code, r²SCAN single point (12 atoms, 84 k-points): 6 s on 4 vCPUs (Intel Xeon 6975P-C).", "Our DFT code, HSE06 single point with band energies (12 atoms, 60 k-points, bands at 3 k-points): 42 s on 16 vCPUs (Intel Xeon).", "Our DFT code, r²SCAN single point with band energies (12 atoms, 180 k-points, bands at 4 k-points): 26 s on 4 vCPUs (Intel Xeon 6975P-C).", "Our DFT code, r²SCAN DFPT Γ-point phonons, permittivity and Born charges with their ground state (12 atoms, 84 k-points, further k-points of its own for the field's response): 33 s on 4 vCPUs (AMD EPYC 9R45).", "pydefect, finite-size charge corrections, 44 runs: 2 to 6 s each on 4 vCPUs, summing to 2.1 min.", "Its runs, timed or not, include those on the perfect crystal, and the semilocal search for the defect's structures."]}}